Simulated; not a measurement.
{"formula": "RbBF4", "space_group": "Pnma", "property": "effective masses", "method": {"name": "r²SCAN without spin–orbit coupling or phonons, as the bare bands' conductivity masses, averaged over each edge's carriers at 300 K", "program": "Our DFT code and BoltzTraP2 26.3.1", "known_error": "We have no test on bands as narrow as its holes', whose masses depend strongly on the functional, and whose real carriers often hop as small polarons, while in our tests the electrons' masses of 12 semiconductors were 8% off HSE06's."}, "notes": ["A carrier's mass is the harmonic mean over directions.", "The distance to the next band is the least at one k-point, among the states within 0.1 eV of the edge.", "A density-of-states mass gives the effective density of states at 300 K, and can lie under the conductivity mass where a band isn't parabolic.", "Values are capped at 50 mₑ. A heavier mass is only rough, and the interpolation's noise can make it far too light.", "Coordinates of k are in the reciprocal axes of the conventional cell.", "The remaining notes are on the crystal's structure and ground state.", "The gap of a halide in r²SCAN is typically 25 to 35% too narrow, by our tests."], "caution": "Some of these results are doubtful; see the notes after them.", "values": {"electron_mass_mₑ": 0.58, "electron_masses_by_direction_mₑ": {"along b": 0.56, "along c": 0.58, "along a": 0.59}, "electron_density_of_states_mass_mₑ": 0.57, "effective_density_of_conduction_states_at_300_K_per_cm3": 1.1e+19, "conduction_bottom_at": "Γ", "distance_to_the_next_conduction_band_eV": 1.6, "hole_mass_mₑ": "over 50", "hole_masses_by_direction_mₑ": {"along b": 50, "along a": "over 50", "along c": "over 50"}, "hole_density_of_states_mass_mₑ": 42, "effective_density_of_valence_states_at_300_K_per_cm3": 6.8e+21, "valence_top_at": "near k = (0, 0, 0.33)", "distance_to_the_next_valence_band_eV": 0.0}, "structure": {"cell": {"a": 9.089, "b": 5.514, "c": 7.246}, "sites": [["Rb", "4c", 0.1858, 0.25, 0.1601], ["B", "4c", 0.0617, 0.25, 0.6934], ["F", "4c", 0.173, 0.25, 0.5599], ["F", "4c", 0.4228, 0.25, 0.8882], ["F", "8d", 0.0772, 0.0428, 0.8057]], "relaxed_in": "r²SCAN", "starting_structure": "a calculated one from the Materials Project"}, "ground_state": {"method": "r²SCAN", "program": "our DFT code", "energy_above_hull_meV_per_atom": 0, "magnetic_order": "none"}, "notes_on_the_results": {"notes": ["Holes, whose edge lies at a point near k = (0, 0, 0.33): 49.7 mₑ along b, 57 along a and 59 along c, with a harmonic mean of 55. Their density-of-states mass, with all bands and valleys, is 41.8 mₑ. At the edge's own wavevector, the next band lies 0.02 eV lower. Among the states within 0.1 eV of the edge, that vertical distance falls to zero.", "HSE06 puts the valence top at zone-boundary point k = (0, 0.5, 0.5), so the holes' masses may differ from these.", "The remaining notes are on the crystal's structure and ground state.", "Only estimates put some other structures of this formula higher, so one may still be lower. They rest partly on a stored DFT result in ABINIT's r²SCAN, shifted by a fit to the scale of our DFT code's r²SCAN, and partly on a structure that a learned potential relaxed, and DFT didn't."]}, "run_times": {"this_property": ["Our DFT code, r²SCAN single point with band energies, 5 runs (24 atoms, 36 k-points): from 9 s (bands at 39 k-points) to 26 s (bands at 320 k-points) on 16 vCPUs (AMD EPYC), summing to 87 s.", "Our DFT code, r²SCAN single point with band energies (24 atoms, 36 k-points, bands at 1 k-point): 13 s on 4 vCPUs (AMD EPYC).", "BoltzTraP2, band interpolation and Boltzmann transport (24 atoms, 13 bands, 216 irreducible k-points): 5 s on 4 vCPUs (AMD EPYC).", "Together these used 24 vCPU-minutes."]}}